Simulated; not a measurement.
{"title": "Selective deposition: the packing of a layer of iPrOH [isopropanol] on bare W(110)", "series": [{"series": "Selective deposition: a layer of iPrOH [isopropanol] on each surface", "what_changes": "the surface"}, {"series": "Selective deposition: a layer of each inhibitor on bare W(110)", "what_changes": "the inhibitor"}], "layer": "a layer of C₃H₇O from iPrOH, held by O–W bonds", "equation": "iPrOH → C₃H₇O* + ½ H₂", "notation": "A star marks what is bound to the surface.", "method": {"slab": "The slab was cut from the bulk crystal, with 4 atomic layers. The lowest 2 are held at the bulk's places. Its pattern was then repeated in a wider cell. For this record DFT relaxed all but the 42 held atoms of the slab's 84 (W₈₄), in a periodic cell of 12.94 by 12.94 Å at 118° (1.48 nm²) that is 25 Å high.", "dft": "Plane-wave PAW DFT, with a cutoff of 540 eV (around which the plane waves fade out), a 2×2 mesh of k-points shifted from Γ by 0.5 and 0.5 of a step, Gaussian smearing of 0.2 eV and a dipole correction. Each gas is one molecule in a box, at the same cutoff. Structures were converged on r²SCAN+rVV10's own forces, nearly always to 0.04 eV/Å, and to 0.1 unless a doubt says otherwise, by our optimiser, in which a learned potential only chooses the next point. Each energy is then a single point with a search for lower electronic states, magnetic ones included. The values in optB88-vdW, rev-vdW-DF2 and RPBE are such single points on r²SCAN+rVV10's structures, and not those methods' own minima or saddles. RPBE has no dispersion term, so can put a state that dispersion binds, as it does a large adsorbed molecule, far too high.", "form": "Its form is the product of a first reaction on the clean face: scission of its O–H bond. Our rule on r²SCAN+rVV10's rates picked it as the likeliest to last, of the forms that were calculated. The hydrogen that it leaves on the face is taken to go as H₂, with no barrier calculated. The fragment may well go on to lose more, which this layer leaves out.", "search": "Molecules were added one at a time, from 693 starts in all, which the potential PET-MAD (PET-MAD-S 1.6, learned from r²SCAN without spin), with D3(BJ) added, relaxed and ranked. The molecules could change their sites, and evenly spaced starts were tried too. The best were also annealed from 450 K with a second learned potential. At each listed coverage DFT took a few steps from the best few of each search, and relaxed the lowest. A lower packing may exist."}, "known_errors": ["This method's transition states missed our check against measurements: r²SCAN+rVV10 put 18 of 19, mostly of small molecules on silicon and metals, lower against the gas than experiments do, and was off by 0.38 eV on average (76% of their mean size, or 3.7 decades in a rate at 250 °C), and rev-vdW-DF2 by 0.30 eV (59%). A second check judged r²SCAN+rVV10's mean errors by pass marks that we fixed beforehand. Its measurements are mostly of small molecules, and its desorptions mostly of weakly bound ones, near 200 K. The 55 free-energy barriers to desorption from metals were 22% off, mostly too high, which passes, but is no better than guessing one value for all (rev-vdW-DF2 was 30% off, mostly too low, and misses). Without Au and Ag r²SCAN+rVV10's error is 32%, which would miss. The 31 on bare oxides and graphite were 18% off, which passes (rev-vdW-DF2 was 29% off, and misses). The 20 prefactors of desorption were 1.5 decades off, mostly too high, which only just passes, but is no better than guessing one value for all. The 16 free-energy barriers to a first reaction on metals were 26% off, mostly too low, which misses (rev-vdW-DF2 was 26% off, mostly too low, and misses). The 14 free-energy barriers to a layer's decomposition on metals were 51% off, mostly too high, which misses, and is no better than guessing one value for all (rev-vdW-DF2 was 50% off, and misses). The worst was four times too high, in a perfect layer that left its fragments no free site, and 3 more layers gave no value. The 10 chances that a precursor reacts at a collision were 4.2 decades off, too high in 8, which misses, and is no better than guessing one value for all (rev-vdW-DF2 was 4.0 decades off, too high in 8, and misses). About half of those references are our estimates from the dose that saturates a face, whereas the calculation is for its best site. The 12 chances that H₂ or CH₄ reacts at a collision with a metal were 1.6 decades off, too high in 12, which passes (rev-vdW-DF2 was 1.0 decades off, too high in 10, and passes). The 43 full layers' densities were 27% off, which misses. On metals the outcome was right for 42 of 43 molecules that react on heating, and 18 of 27 that leave whole, which misses. Another 5 of its slowest cases hadn't ended. No rate was checked for a precursor of Mo, Ru or Hf, on a native oxide, or for any precursor on a layer.", "Of 30 random early layers that were searched again, twice as hard and from another seed, 28 (nine on conductors) were compared in r²SCAN+rVV10, as the other two had since been given another form. The full layer's count changed in 10 (36%), by one molecule in seven and by two in three, so its density is rough. At the same coverage the mean energy of adding moved by 0.05 eV on average (4% of its mean size), either way. The first molecule's moved by over 0.1 eV in five, and by 0.69 eV (32%) at most.", "Every molecule takes one form, that of the first on the clean face, and counts only if it lies about as close to the face as that. Later reactions, such as further bonds to the face or cross-links, are left out, as are the barriers to adding each molecule. The cell holds a whole number of molecules, so the density comes in steps of 0.67 per nm². A real layer has disorder and gaps that so small a cell can't show.", "Energies are electronic ones, extrapolated to no smearing, with no zero-point, thermal or entropy terms and no spin–orbit coupling. They hold for this slab and coverage, and the slab's size wasn't varied for this case.", "These are calculated steps on ideal slabs, and no forecast of whether or where a film grows, even where the methods agree. A rule that we built on such steps called 22 of 50 published cases of selective deposition rightly (44%), where always saying “no selectivity” gets 25."], "coverages": {"about": "An energy of adding is the equation's, for each molecule that was added since the row before, and is negative where that is favourable. Heights are those of each molecule's top atom above the clean face's four highest heavy atoms. The hidden share and the widest opening (a circle's diameter) are of the molecules' van der Waals spheres, seen from straight above. The spacing is the mean distance to the nearest molecule's foot. Charges are Bader's, for each molecule's largest fragment. All but the energies are r²SCAN+rVV10's.", "in_order": [{"molecules": 0, "per_nm2": 0.0, "dipole_e_Å": 0.07, "work_function_eV": 4.96}, {"molecules": 1, "per_nm2": 0.7, "energy_of_adding_eV": {"r²SCAN+rVV10": -1.94, "rev-vdW-DF2": -1.75, "optB88-vdW": -1.84, "RPBE": -0.7}, "bonds_to_the_face": {"O–W": {"for_each_molecule": 3.0, "mean_Å": 2.19}}, "heights_Å": [4.5], "spacing_Å": 12.9, "hidden_share": 0.16, "widest_opening_Å": 9.2, "charge_e": -0.66, "dipole_e_Å": 0.59, "work_function_eV": 4.32}, {"molecules": 2, "per_nm2": 1.3, "bonds_to_the_face": {"O–W": {"for_each_molecule": 3.0, "mean_Å": 2.19}}, "heights_Å": [4.5, 4.5], "spacing_Å": 6.0, "hidden_share": 0.32, "widest_opening_Å": 7.9, "charge_e": -0.68, "dipole_e_Å": 0.99, "work_function_eV": 3.82}, {"molecules": 3, "per_nm2": 2.0, "bonds_to_the_face": {"O–W": {"for_each_molecule": 3.0, "mean_Å": 2.2}}, "heights_Å": [4.5, 4.5, 4.5], "spacing_Å": 6.0, "hidden_share": 0.48, "widest_opening_Å": 7.0, "charge_e": -0.69, "dipole_e_Å": 1.34, "work_function_eV": 3.4}, {"molecules": 4, "per_nm2": 2.7, "bonds_to_the_face": {"O–W": {"for_each_molecule": 3.0, "mean_Å": 2.2}}, "heights_Å": [4.5, 4.5, 4.5, 4.5], "spacing_Å": 5.4, "hidden_share": 0.65, "widest_opening_Å": 3.4, "charge_e": -0.7, "dipole_e_Å": 1.64, "work_function_eV": 3.05}, {"molecules": 5, "per_nm2": 3.4, "bonds_to_the_face": {"O–W": {"for_each_molecule": 2.8, "mean_Å": 2.2}}, "heights_Å": [4.5, 4.5, 4.5, 4.6, 4.6], "spacing_Å": 4.4, "hidden_share": 0.78, "widest_opening_Å": 2.5, "charge_e": -0.7, "dipole_e_Å": 1.75, "work_function_eV": 2.91}, {"molecules": 6, "per_nm2": 4.0, "is": "the full layer", "bonds_to_the_face": {"O–W": {"for_each_molecule": 2.7, "mean_Å": 2.2}}, "heights_Å": [4.4, 4.6, 4.6, 4.6, 4.6, 4.6], "spacing_Å": 4.1, "hidden_share": 0.89, "widest_opening_Å": 1.3, "charge_e": -0.7, "dipole_e_Å": 1.85, "work_function_eV": 2.8}, {"molecules": 7, "per_nm2": 4.7, "is": "one more than the full layer", "bonds_to_the_face": {"O–W": {"for_each_molecule": 2.6, "mean_Å": 2.2}}, "heights_Å": [4.4, 4.5, 4.6, 4.6, 4.7, 4.7, 4.7], "spacing_Å": 4.1, "hidden_share": 0.98, "widest_opening_Å": 0.9, "charge_e": -0.7, "dipole_e_Å": 1.94, "work_function_eV": 2.69}]}, "full_layer": {"criterion": "By our own criterion the layer is full once further molecules would each gain over 1.3 eV less than the first, on average. That is, roughly and within bounds of our own, how much more weakly a molecule could bind and still be taken up and stay at 200 °C.", "molecules": 6, "per_nm2": 4.0, "count_by_each_method_among_the_listed_coverages": {"r²SCAN+rVV10": 6, "rev-vdW-DF2": 6, "optB88-vdW": 7, "RPBE": 5}}, "values": [{"quantity": "the energy of adding the first molecule", "eV": {"r²SCAN+rVV10": -1.94, "rev-vdW-DF2": -1.75, "optB88-vdW": -1.84, "RPBE": -0.7}, "agreement": "The slab's 3 methods with dispersion agree on the sign, and span 0.19 eV, or 10% of r²SCAN+rVV10's value. RPBE, without dispersion, has the same sign as r²SCAN+rVV10."}, {"quantity": "the mean energy of adding a molecule, up to the full layer", "eV": {"r²SCAN+rVV10": -1.71, "rev-vdW-DF2": -1.56, "optB88-vdW": -1.69, "RPBE": -0.33}, "agreement": "The slab's 3 methods with dispersion agree on the sign, and span 0.15 eV, or 9% of r²SCAN+rVV10's value. RPBE, without dispersion, has the same sign as r²SCAN+rVV10."}], "notes": ["On a 3×3 mesh of k-points, r²SCAN+rVV10 moves the first molecule's energy by -0.07 eV (4%).", "On a 3×3 mesh of k-points, r²SCAN+rVV10 moves the full layer's mean energy by -0.02 eV (1%)."], "structure": {"about": "The full layer as r²SCAN+rVV10 relaxed it, in Å, without the hydrogens on carbon. The vacuum lies along +z.", "cell_in_the_plane": [[12.94, 0.0], [-5.99, 11.47]], "molecules": ["C 0.04 4.68 16.15; C -1.32 4.54 15.52; C -2.18 3.46 16.15; O -1.21 4.27 14.09", "C 3.89 7.80 16.14; C 4.25 9.12 15.51; C 3.67 10.33 16.23; O 3.83 9.09 14.11", "C 2.71 -2.34 16.20; C 1.51 -2.85 15.46; C 1.04 -4.20 15.94; O 1.84 -2.91 14.04", "C 4.88 4.31 16.15; C 5.64 3.17 15.52; C 7.01 2.99 16.11; O 5.77 3.42 14.07", "C 0.21 8.38 16.32; C 0.20 9.63 15.47; C -0.12 10.88 16.26; O -0.72 9.51 14.37", "C 2.26 1.58 16.20; C 0.99 1.13 15.52; C 0.08 0.34 16.43; O 1.31 0.35 14.35"], "atoms_of_the_face_that_they_are_bonded_to": "W -0.55 8.18 12.71; W -0.73 10.92 12.71; W 4.96 2.08 12.65; W 4.83 4.94 12.69; W 4.66 7.58 12.68; W 2.01 9.22 12.64; W 7.55 3.29 12.69; W 4.52 10.43 12.64; W 9.97 4.37 12.68; W -3.13 7.09 12.66; W 7.14 8.69 12.62; W -0.03 0.02 12.70; W -0.28 2.76 12.65; W -0.37 5.56 12.64; W -3.27 9.87 12.57; W 2.49 1.13 12.70"}, "run_times": ["search for a layer's packing with the learned potential PET-MAD and D3(BJ), 10 runs (95 to 194 atoms): 178 to 1,100 s each on 32 vCPUs (AMD EPYC, Intel Xeon).", "r²SCAN+rVV10 relaxation, with the learned potential PET-MAD choosing the steps, 4 runs (84 to 150 atoms): 116 to 335 s each on 16 vCPUs (AMD EPYC, Intel Xeon).", "r²SCAN+rVV10 single point, with a search for lower electronic states, 14 runs (84 to 183 atoms): 835 to 3,419 s each on 16 vCPUs (AMD EPYC, Intel Xeon).", "anneals by molecular dynamics, and relaxations with a learned potential, and not DFT, 9 runs (95 to 183 atoms): 124 to 262 s each on one shared H100.", "r²SCAN+rVV10 start of a relaxation, with the learned potential PET-MAD choosing the steps, 44 runs (95 to 183 atoms): 94 to 1,101 s each on 16 vCPUs (AMD EPYC, Intel Xeon).", "r²SCAN+rVV10 relaxation of a molecule in the DFT code, with the learned potential PET-MAD choosing the steps, 2 runs (2 to 12 atoms): 11 to 32 s each on 8 vCPUs (AMD EPYC).", "r²SCAN+rVV10 single point of a molecule in the DFT code, with a search for lower electronic states, 2 runs (2 to 12 atoms): 20 to 36 s each on 8 vCPUs (AMD EPYC).", "search for a layer's weakest molecule with the learned potential PET-MAD and D3(BJ) (150 atoms): 96 s on 16 vCPUs (AMD EPYC).", "rev-vdW-DF2 single point, with a search for lower electronic states, 9 runs (84 to 161 atoms): 409 to 1,593 s each on 16 vCPUs (AMD EPYC, Intel Xeon).", "optB88-vdW single point, with a search for lower electronic states, 9 runs (84 to 161 atoms): 373 to 1,485 s each on 16 vCPUs (AMD EPYC, Intel Xeon).", "RPBE single point, with a search for lower electronic states, 9 runs (84 to 161 atoms): 337 to 1,539 s each on 16 vCPUs (AMD EPYC, Intel Xeon).", "rev-vdW-DF2 single point of a molecule in the DFT code, with a search for lower electronic states, 2 runs (2 to 12 atoms): 18 to 23 s each on 8 vCPUs (AMD EPYC).", "optB88-vdW single point of a molecule in the DFT code, with a search for lower electronic states, 2 runs (2 to 12 atoms): 16 to 24 s each on 8 vCPUs (AMD EPYC).", "RPBE single point of a molecule in the DFT code, with a search for lower electronic states, 2 runs (2 to 12 atoms): 9 to 19 s each on 8 vCPUs (AMD EPYC).", "r²SCAN+rVV10 single point, with a search for lower electronic states (150 atoms): 2,174 s on 32 vCPUs (Intel Xeon)."]}